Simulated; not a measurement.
{"formula": "VMoB3", "space_group": "Cmcm", "property": "Bader charges", "method": {"name": "r²SCAN, with Bader's analysis of the density", "program": "our DFT code", "known_error": "In our tests on over 100 crystals, our DFT code's and VASP's mean charges of an element differed by 0.01 e in the median, and by about 0.3 e at most, in perchlorates, where our DFT code's match a calculation with all the electrons."}, "notes": ["Sites are numbered by element in the order of the structure's list, and are given only where an element's atoms differ by 0.05 e or more.", "A Bader charge is not an oxidation state: in a salt it's usually smaller, and in an alloy it also counts how the atoms share the space.", "Our own script averages the atoms' charges, and gives any maximum of the density on a bond between two like atoms of a non-metal or metalloid to those atoms.", "Electrons between the atoms, as in an electride, count as an atom's unless the density has a maximum there."], "values": {"mean_charges_e": {"V": 1.13, "Mo": 1.03, "B": -0.72}, "charges_of_unlike_sites_e": {"B1": -0.88, "B2": -0.55, "B3": -0.71}, "mean_basin_volumes_Å3": {"V": 8.9, "Mo": 11.3, "B": 7.9}}, "structure": {"cell": {"a": 3.12, "b": 18.671, "c": 3.021}, "sites": [["V", "4c", 0, 0.2039, 0.25], ["Mo", "4c", 0, 0.9265, 0.25], ["B", "4c", 0, 0.3262, 0.25], ["B", "4c", 0, 0.5238, 0.25], ["B", "4c", 0, 0.6215, 0.25]], "relaxed_in": "r²SCAN", "starting_structure": "a calculated one from the Alexandria database"}, "ground_state": {"method": "r²SCAN", "program": "our DFT code", "energy_above_hull_meV_per_atom": 94, "magnetic_order": "none"}, "run_times": {"this_property": ["Our DFT code, r²SCAN single point with Bader charges (10 atoms, 960 k-points): 23 s on 4 vCPUs (Intel Xeon)."]}}